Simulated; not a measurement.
{"formula": "ZrBr", "space_group": "R-3m", "property": "one free layer's structure and bands, and the energy to peel it off the crystal", "method": {"name": "r²SCAN+rVV10", "program": "dft", "known_error": "In our tests its exfoliation energies lay within the wide scatter of measurements for three crystals and 35% under the one measurement for a fourth, and of gapless layers only graphene has been compared, whose work function it put 0.3 eV too low."}, "notes": ["The layer's values leave out spin–orbit coupling.", "The shortest contact between the crystal's layers is Br–Br.", "The layer was relaxed with about 14 Å of vacuum between its images, keeping its symmetry, and wasn't tested for distortions or unstable vibrations. Its cell is converged to about 0.3% by its stress, with any steps made between relaxations in fixed cells.", "The space group and the ground state are the bulk crystal's, as are the sizes of the errors in the later notes, though their warnings about the method hold for the layer too."], "caution": "The crystal's structure or ground state is in some doubt; see the notes after the results.", "structure": {"free_layer": {"layer_group_in_its_standard_setting": "p-3m1", "cell": {"a": 3.516, "b": 3.516, "gamma": 120.0}, "columns": ["element", "x", "y", "height_Å"], "atoms": [["Zr", 0.3333, 0.6667, -1.167], ["Zr", 0.6667, 0.3333, 1.167], ["Br", 0.0, 0.0, -3.051], ["Br", 0.0, 0.0, 3.051]], "relaxed_in": "r²SCAN+rVV10"}, "bulk_crystal": {"cell": {"a": 3.516, "c": 28.12}, "sites": [["Zr", "6c", 0, 0, 0.2082], ["Br", "6c", 0, 0, 0.3915]], "relaxed_in": "r²SCAN+rVV10", "starting_structure": "a calculated one from the Materials Project"}}, "values": {"exfoliation_energy_meV_per_Å2": 17.7, "exfoliation_energy_meV_per_atom": 47, "layer_band_gap_eV": 0.0, "layer_work_function_eV": 3.51, "layer_magnetic_order": "none", "layer_thickness_between_outermost_nuclei_Å": 6.1, "layer_strain_when_freed_percent": 0.0, "layer_spacing_in_the_crystal_Å": 9.37, "shortest_contact_between_layers_Å": 3.85}, "ground_state": {"method": "r²SCAN+rVV10", "program": "dft", "energy_above_hull_meV_per_atom": 0, "magnetic_order": "none"}, "notes_on_the_results": {"notes": ["The layer's bands touch or nearly do, so in this method any gap is under 0.05 eV.", "The remaining notes are on the crystal's structure and ground state.", "The crystal's relaxation began in space group C2/m with 4 atoms in the primitive cell, and ended within 0.03 Å of the higher symmetry of space group R-3m.", "The ground state's bands, in r²SCAN+rVV10, touch or overlap only slightly, and that functional can close a real gap."]}, "run_times": {"this_property": ["r²SCAN+rVV10 single point, 6 runs (4 atoms): from 10 s (256 k-points, spin-polarised, cell with vacuum) to 17 s (1,792 k-points) on 16 vCPUs, summing to 88 s.", "r²SCAN+rVV10 single point, 2 runs (4 atoms, 256 k-points, cell with vacuum): 11 to 12 s each on 4 vCPUs (AMD EPYC).", "r²SCAN+rVV10 relaxation in a fixed cell, 2 runs (4 atoms, 256 k-points, cell with vacuum): 12 s (2 steps) and 12 s (4 steps) on 4 vCPUs (AMD EPYC).", "r²SCAN+rVV10 single point with band energies, 2 runs (4 atoms, 256 k-points, cell with vacuum): 9 s (bands at 348 k-points) and 10 s (bands at 168 k-points) on 16 vCPUs (AMD EPYC).", "r²SCAN+rVV10 single point with band energies (4 atoms, 256 k-points, bands at 12 k-points, cell with vacuum): 10 s on 4 vCPUs (AMD EPYC).", "Together these used 32 vCPU-minutes."]}}